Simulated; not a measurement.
{"formula": "Ni2CoAl", "space_group": "F-43m", "property": "orbital make-up of the electronic states", "method": {"name": "r²SCAN, with Löwdin's projections of the states", "program": "our DFT code", "known_error": "In our tests on 61 crystals, our DFT code and VASP agreed within 0.05 eV on a centre and 1 point on a share nine times in ten, but another choice of orbitals often changes a share by 10 to 60% of itself, and typically moves a centre by 0.1 eV, or by 0.3 for an early metal's d and 0.7 for a metal's p."}, "notes": ["Our DFT code projects the states on free atoms' orbitals, made orthogonal by Löwdin's method, and our own script averages over energy, so counts and shares are approximate.", "A shell's centre is the mean energy of the middle 80% of its filled states, over all its element's atoms, and its marks are the means around their 10% and 90% points. Its count includes its share of the bonds, so a formally empty shell has one too.", "Energies are from the Fermi level, and states are counted down to −12 eV, or −17 for Al 3p. A shell may have gaps between its marks, so its centre is a mean and needn't be a level. Weight in a distant band can pull a mark far out, and the centre too.", "Densities of states are of both spins, and are converged to about 5%, except beside narrow peaks and in dips. Those at the Fermi level are averaged over about 0.1 eV, so beside a steep edge they take in its tail.", "The rest of the states lies in shells that aren't named, such as most elements' outer s, or in no orbital, as between the atoms. Most metals' empty p shells aren't projected on, so their neighbours' counts and shares take in part of that weight.", "The remaining notes are on the crystal's structure and ground state.", "r²SCAN puts the magnetic metals Cr, Fe and Co too low in energy beside many of their compounds, so one that has been made can seem unstable, most of all where that element is among its competing phases.", "r²SCAN can give a metal moments that are too large, or that the real one lacks, and can choose the wrong order."], "caution": "The crystal's structure or ground state is in some doubt; see the notes after the results.", "structure": {"cell": {"a": 5.648}, "sites": [["Ni", "4a", 0, 0, 0], ["Ni", "4c", 0.25, 0.25, 0.25], ["Co", "4b", 0.5, 0.5, 0.5], ["Al", "4d", 0.75, 0.75, 0.75]], "relaxed_in": "r²SCAN", "starting_structure": "a calculated one from the Alexandria database"}, "values": {"filled_shells": {"Ni 3d": {"electrons_per_atom": 8.8, "centre_eV": -2.23, "lower_mark_eV": -4.1, "upper_mark_eV": -0.8}, "Co 3d": {"electrons_per_atom": 7.8, "centre_eV": -2.74, "lower_mark_eV": -4.6, "upper_mark_eV": -1.1}, "Al 3p": {"electrons_per_atom": 2.7, "centre_eV": -4.07, "lower_mark_eV": -7.1, "upper_mark_eV": -1.2}}, "states_at_the_fermi_level_per_eV_per_atom": 0.88, "mean_states_per_eV_per_atom_in_ranges_from_the_fermi_level": {"−1.5 to 0 eV": 1.26, "−0.3 to 0 eV": 0.69, "0 to 0.3 eV": 1.01, "0 to 1.5 eV": 0.58}, "shares_at_the_fermi_level_percent": {"Ni 3d": 58, "Co 3d": 26, "Al 3p": 9, "the rest": 7}, "states_at_the_fermi_level_per_eV_per_atom_of_its_element": {"Ni 3d": 1.02, "Co 3d": 0.92, "Al 3p": 0.3}}, "ground_state": {"method": "r²SCAN", "program": "our DFT code", "energy_above_hull_meV_per_atom": 111, "magnetic_order": "ferromagnetic"}, "notes_on_the_results": {"notes": ["Within 1.5 eV of the Fermi level the density of states, per eV and atom and averaged over about 0.1 eV, is highest (2.61) at −1.35 eV. It stays above half of that from −1.83 to −0.93 eV, which reaches beyond those 1.5 eV. Within 1.5 eV of the Fermi level it is lowest (0.32) at +1.00 eV.", "The remaining notes are on the crystal's structure and ground state.", "The crystal's relaxation moved far from the starting structure.", "The crystal's relaxation began in space group I-4m2 with 4 atoms in the primitive cell, and ended within 0.03 Å of the higher symmetry of space group F-43m.", "Another structure of this formula, one built by analogy with a form of Ni₂MnAl, in space group Fm-3m, lies 11 meV per atom below the crystal."]}, "run_times": {"this_property": ["Our DFT code, r²SCAN single point with density of states (4 atoms, 13×13×13 k-mesh, 23×23×23 k-mesh for the density of states, spin-polarised): 85 s on 16 vCPUs (Intel Xeon)."]}}